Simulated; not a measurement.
{"formula": "(N2H6)(H2PO4)2", "space_group": "P2_1/c", "property": "relaxed structure and formation energy", "method": {"name": "r²SCAN+rVV10", "program": "dft", "known_error": "On molecular and organic crystals with hydrogen in our tests, none with a Hubbard U, it put 14 formation energies 0.1 eV per atom below their measured enthalpies, and made volumes 5% too small, on average. Its competing phases and elements may have used any of our builds. Put on one zero, their energies agreed within 0.13 meV per atom in nine of ten, but about one magnetic run in fifty ended in another state."}, "notes": ["A learned potential took the relaxation's first steps, and DFT finished it. No distortion of lower symmetry was looked for, except any that an order of spins or orbitals brings, so the crystal may be unstable against one.", "The hull is built from a list of measured and predicted phases of these elements, in the same method. Most of those were relaxed by a learned potential and then loosely by DFT, which in a few left the potential's cell as it was.", "The formation energy leaves out zero-point energy, which matters with so much hydrogen, and in our tests those of compounds rich in N–H bonds lay 0.06 to 0.19 eV per atom below their measured enthalpies.", "The cohesive energy is relative to free atoms, and not to free molecules.", "A label such as H1 counts that element's sites, in the structure's order.", "Our list of phases has no other structure of this formula, so none was compared.", "In a crystal of molecules, the gap in r²SCAN+rVV10 was typically 35 to 45% narrower than by G₀W₀ in our tests."], "values": {"formation_energy_eV_per_atom": -1.281, "energy_above_hull_meV_per_atom": 63, "cohesive_energy_eV_per_atom": 4.14, "band_gap_eV": 6.52, "gap_is_direct": true, "least_direct_gap_eV": 6.52, "density_g_per_cm3": 2.09, "volume_Å3_per_atom": 8.24, "magnetic_order": "none", "dimensions_of_bonding": 0, "is_polar": false, "nearest_neighbours_Å": {"H–O": 1.0, "N–H": 1.05, "P–O": 1.51}, "neighbours": {"N": "3 H (2 at 1.05 and 1 at 1.06 Å) and 1 N at 1.44 Å", "H1 and H5": "1 O at 1.00 to 1.01 Å, facing 1 O at 1.59 to 1.60 Å (O–H···O 174 to 177°)", "H2 and H3": "1 N at 1.05 to 1.06 Å, facing 1 O at 1.64 to 1.74 Å (N–H···O 151 to 166°)", "H4": "1 N at 1.05 Å, facing 1 O at 1.76 Å (N–H···O 163°)", "P": "4 O at 1.51 to 1.58 Å", "O1 and O3": "1 H at 1.00 to 1.01 Å and 1 P at 1.57 to 1.58 Å", "O2 and O4": "1 P at 1.51 to 1.53 Å"}, "lowest_mixture_of_other_formulas": [{"formula": "NH4(H3PO4)(H2PO4)", "space_group": "P2_1/c", "share_of_atoms": 0.606, "formation_energy_eV_per_atom": -1.438, "structure_is_from": "the Materials Project"}, {"formula": "NH4H2PO4", "space_group": "Fdd2", "share_of_atoms": 0.364, "formation_energy_eV_per_atom": -1.296, "structure_is_from": "the Materials Project"}, {"formula": "N2", "space_group": "P4_2/mnm", "share_of_atoms": 0.03, "formation_energy_eV_per_atom": -0.047, "structure_is_from": "the Materials Project"}], "energy_above_that_mixture_meV_per_atom": 63}, "measured": ["Measured at an unlisted temperature: a = 4.483 Å, b = 8.039 Å, c = 10.701 Å and β = 99.68° (Acta Chemica Scandinavica 26, 1087, 1972; COD 1527710). The relaxed volume is 4.7% smaller. In the measured cell, the relaxed fractional coordinates put every atom within 0.15 Å of its measured place.", "Measured: volume 8.64 Å³/atom (diffraction)."], "structure": {"cell": {"a": 4.416, "b": 7.878, "c": 10.602, "beta": 100.65}, "sites": [["N", "4e", -0.0139, 0.0828, 0.027], ["H", "4e", 0.0548, 0.5476, 0.1382], ["H", "4e", 0.0432, 0.0729, 0.127], ["H", "4e", 0.1452, 0.16, 0.9904], ["H", "4e", 0.2406, 0.6253, 0.5034], ["H", "4e", 0.3425, 0.6557, 0.7995], ["P", "4e", 0.4847, 0.1627, 0.3249], ["O", "4e", 0.2333, 0.5676, 0.0936], ["O", "4e", 0.2224, 0.036, 0.2852], ["O", "4e", 0.415, 0.723, 0.3032], ["O", "4e", 0.4077, 0.1873, 0.9012]], "relaxed_in": "r²SCAN+rVV10", "before_relaxation": {"source": "a measured one from the Crystallography Open Database", "space_group": "P2_1/c", "cell": {"a": 4.483, "b": 8.039, "c": 10.701, "beta": 99.68}, "sites": [["N", "4e", 0.0022, 0.0821, 0.0264], ["H", "4e", 0.0482, 0.5536, 0.1408], ["H", "4e", 0.0692, 0.0733, 0.1248], ["H", "4e", 0.1658, 0.1509, 0.9859], ["H", "4e", 0.2139, 0.6338, 0.4981], ["H", "4e", 0.3465, 0.651, 0.7993], ["P", "4e", 0.4972, 0.1652, 0.3252], ["O", "4e", 0.2292, 0.568, 0.0993], ["O", "4e", 0.2381, 0.0444, 0.2857], ["O", "4e", 0.4001, 0.7279, 0.3], ["O", "4e", 0.4271, 0.19, 0.904]]}}, "notes_on_the_results": {"notes": ["The strongest bonds, judged by their lengths, form separate N₂H₆ and H₂PO₄ groups, and the shortest contact between those is H–O at 1.59 Å. That joins two of one kind of part, and not parts of different kinds. Between atoms other than H it is O–O at 2.59 Å.", "The formation energy is relative to N₂ molecules, H₂ molecules, black P (measured enthalpies usually start from red P or else from white P, which lies higher) and O₂ molecules.", "The relaxed crystal is itself among the listed phases, one from the Materials Project, and the Materials Project or the COD lists a sample in its space group.", "No moments survive from a start with parallel spins.", "The band gap is direct, at Γ. The valence bands are as high at the zone-boundary point k = (0.5, 0.5, −0.5), to within 0.01 eV. Here k is in the reciprocal axes of the conventional cell."]}, "run_times": {"relaxation_and_ground_state": ["The learned potential PET-MAD, first guess at the structure, which DFT may not use (44 atoms): 19 s on 4 vCPUs (Intel Xeon).", "r²SCAN+rVV10 single point (44 atoms, 30 k-points, spin-polarised): 12 s on 16 vCPUs (Intel Xeon).", "r²SCAN+rVV10 relaxation, 2 runs (44 atoms): 19 s (120 k-points, 2 steps) and 29 s (30 k-points, 12 steps) on 16 vCPUs.", "r²SCAN+rVV10 single point with band energies, 2 runs (44 atoms, 30 k-points): 9 s (bands at 21 k-points) and 30 s (bands at 71 k-points) on 16 vCPUs (Intel Xeon).", "Together these used 28 vCPU-minutes."]}}